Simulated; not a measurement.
{"formula": "Sr6YGa(BO3)6", "space_group": "R-3", "property": "dielectric response", "method": {"name": "r²SCAN perturbation theory, at 0 K", "program": "dft", "known_error": "In our tests against measurements, in r²SCAN, electronic permittivities of main-group and closed-shell compounds were typically 4% too high (65 crystals), and static ones under 20 were 4% off (85, mostly measured at room temperature)."}, "notes": ["The indices and the reflectance, at normal incidence, hold well below the gap and above the vibrations, and the polarisability is by Clausius and Mossotti's relation. A single permittivity is a mean over directions, and the single index and the reflectance follow from the mean electronic permittivity. The principal indices are listed lowest first, and the birefringence is their spread.", "Tensors have x along a and y in the plane of a and b, and a Born tensor is that of the atom at its site's listed position, with a row for each direction of the field. An element's sites are numbered in the structure's order.", "The listed frequencies are harmonic, at Γ and transverse, with each degenerate set given once. Stability away from Γ wasn't calculated.", "The remaining notes are on the crystal's structure and ground state.", "The gap in r²SCAN is typically 20 to 30% too narrow, by our tests."], "values": {"static_permittivity": 10.4, "electronic_permittivity": 3.06, "ionic_permittivity": 7.38, "refractive_index": 1.75, "principal_refractive_indices": [1.742, 1.742, 1.762], "birefringence": 0.02, "reflectance_below_the_gap": 0.074, "electronic_polarisability_Å3_per_formula_unit": 38.0, "static_permittivity_tensor": [[10.4, 0, 0], [0, 10.4, 0], [0, 0, 10.5]], "electronic_permittivity_tensor": [[3.03, 0, 0], [0, 3.03, 0], [0, 0, 3.1]], "born_charges_e": [{"site": "Sr", "mean": 2.51, "tensor": [[2.58, 0.19, 0.07], [0.18, 2.57, 0.06], [0.11, -0.03, 2.37]]}, {"site": "Y", "mean": 3.73, "tensor": [[3.47, -0.22, 0], [0.22, 3.47, 0], [0, 0, 4.27]]}, {"site": "Ga", "mean": 3.31, "tensor": [[3.19, -0.07, 0], [0.07, 3.19, 0], [0, 0, 3.55]]}, {"site": "B", "mean": 2.03, "tensor": [[2.1, -0.79, -0.15], [-0.92, 1.35, -0.49], [-0.32, -0.37, 2.62]]}, {"site": "O1", "mean": -1.86, "tensor": [[-2.06, 0.42, -0.22], [0.58, -1.88, 0.28], [-0.2, 0.22, -1.65]]}, {"site": "O2", "mean": -1.94, "tensor": [[-2.02, -0.04, -0.4], [-0.11, -1.74, -0.09], [-0.47, -0.05, -2.07]]}, {"site": "O3", "mean": -1.9, "tensor": [[-1.54, 0.11, -0.11], [0.07, -1.58, 0.49], [-0.04, 0.43, -2.57]]}], "infrared_active_frequencies_cm-1": [101, 102, 120, 122, 153, 156, 170, 184, 199, 214, 222, 232, 243, 268, 280, 299, 334, 336, 340, 372, 585, 589, 598, 617, 746, 752, 925, 937, 1208, 1234, 1295, 1310], "permittivity_that_each_adds": [0.11, 0.49, 0.3, 0.6, 0.78, 0.0, 0.15, 0.22, 1.74, 0.07, 0.12, 0.23, 0.41, 0.93, 0.08, 0.16, 0.04, 0.0, 0.33, 0.07, 0.02, 0.0, 0.0, 0.0, 0.1, 0.01, 0.0, 0.0, 0.2, 0.07, 0.13, 0.01], "other_optical_frequencies_cm-1": [96, 104, 112, 136, 149, 155, 172, 197, 208, 215, 232, 239, 256, 287, 304, 338, 347, 432, 584, 591, 604, 611, 763, 769, 930, 945, 1198, 1291, 1293, 1321], "highest_polar_longitudinal_frequency_cm-1": 1348}, "structure": {"cell": {"a": 12.189, "c": 9.134}, "sites": [["Sr", "18f", 0.0422, 0.4715, 0.305], ["Y", "3a", 0, 0, 0], ["Ga", "3b", 0, 0, 0.5], ["B", "18f", 0.057, 0.1919, 0.2419], ["O", "18f", 0.0071, 0.2629, 0.1913], ["O", "18f", 0.0323, 0.8714, 0.1511], ["O", "18f", 0.0433, 0.1563, 0.388]], "relaxed_in": "r²SCAN", "starting_structure": "a calculated one from the Materials Cloud three-dimensional crystals database, as copied in the data set Massive Atomic Diversity"}, "ground_state": {"method": "r²SCAN", "program": "dft", "energy_above_hull_meV_per_atom": 0, "magnetic_order": "none"}, "notes_on_the_results": {"notes": ["Of the 7.38 that the ions add to the mean permittivity, 1.74 comes from the vibration at 199 cm⁻¹ (kinetic energy 51% O and 39% Sr), 0.93 from that at 268 cm⁻¹ (55% O, 27% Ga and 10% Sr) and 0.78 from that at 153 cm⁻¹ (30% O, 25% Y, 22% Ga and 21% Sr). The lowest vibration that adds 0.1 or more is at 101 cm⁻¹ (87% Sr and 11% O), and adds 0.11. The polar vibrations' mean frequency, weighted by what each adds and taken over inverse squares, is 174 cm⁻¹.", "The lowest optical vibration's kinetic energy is 88% Sr and 11% O, and the highest one's 69% B and 31% O.", "The structure's symmetry forbids piezoelectricity."]}, "run_times": {"this_property": ["r²SCAN DFPT Γ-point phonons, permittivity and Born charges with their ground state (32 atoms, 3×3×3 k-mesh, further k-points of its own for the field's response): 54 s on 16 vCPUs (AMD EPYC)."]}}